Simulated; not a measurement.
{"subject": "Segregation of B in place of Si to the coincidence interface of tetragonal MoSi2(110) with bcc Ta(110)", "series": ["Guests in place of Si at the coincidence interface of tetragonal MoSi2(110) with bcc Ta(110), in which the guest changes", "B in place of Si at the interfaces of MoSi2 (C11b), in which the other material or the faces that meet changes"], "method": "Plane-wave PAW r²SCAN, at a cutoff of 450 eV, with no spin–orbit coupling, zero-point energy or entropy. The periodic cell has 164 sites and one guest for every 1.06 nm² of the interface, 9.1 Å from its images. Its size is fixed, and its second interface, whose atoms are held, is 13.6 Å away across the MoSi2. The learned potential PET-MAD proposed forms at the interface from 39 starts. r²SCAN relaxed 9 of those forms, mostly the likeliest to be lowest. The perfect crystal, in a cell of 81 sites, was searched likewise. Throughout, the perfect crystal included, the guest replaces one Si atom. It may prefer another sort of site, which isn't compared here. A guest beside a vacancy wasn't tried, and a large one may lie lower there. Nor was it tried on the sites of the Ta or inside that, where it may lie lower. Relaxations ran to 0.015 eV/Å, looser than the program's default, on 4 k-points with a Gaussian smearing of 0.25 eV. Each energy is a single point on 22 k-points, at a smearing of 0.15 eV, with a search for lower electronic states, extrapolated to no smearing. In those the program solves a few k-points and interpolates to the rest, which isn't its default, and the search's trials take a coarser mesh. The other cells' meshes are about as dense. The other methods are such single points on r²SCAN's lowest structures, scaled to their own volume of MoSi2: PBEsol (300 eV, lengths × 0.9978) and RPBE (300 eV, lengths × 1.0101). Neighbours are an element's atoms up to 1.25 times as far as its nearest. A segregation energy is a form's energy less that of the guest's lowest form in the perfect crystal, so a negative one means that the interface binds it. The perfect crystal's lowest form was also relaxed in r²SCAN in a cell of 432 sites. That changes its lowest energy by -0.05 eV in r²SCAN, -0.03 eV in PBEsol and -0.04 eV in RPBE, and the segregation energies count from there. Whether the guest would dissolve or precipitate isn't tested.", "known_errors": "In our tests on 6 cases at interfaces, twice the area moved the lowest segregation energy by 0.04 eV on average (8% of the mean size, and at most 0.11 eV), and the change in the work of separation by 0.07 eV on average (8% of the mean size, and at most 0.18 eV). Harder searches on other potentials found a form over 0.05 eV lower, in the bulk or at the interface, in none of 20 random cases, and on the faces in 4 of 20. None of those tests had a compound wire or SiO2. In MoSi2 and WSi2 a defect's energy can converge slowly with the cell's size. So a weak binding's sign may differ at a lower coverage. ", "lab_check": "Too few measurements could be compared to pass or fail our segregation energies at interfaces. Against the only one, a loosely measured enthalpy at Al's interface with Al₂O₃, r²SCAN bound the guest too weakly, by 57% of the measured size.", "clean_interface": {"method": "r²SCAN", "surface_cells_of_wire_and_partner": [3, 7], "angle_between_their_shortest_lattice_vectors_deg": 24.7, "wire_strain_percent": 0, "partner_principal_strains_percent": [1.4, -3.1], "wire_thickness_A": 13.6, "partner_thickness_A": 9.4, "wire_atoms_in_a_full_layer": 18, "wire_atoms_added_at_the_interface": 0, "wires_outer_layers": [{"atoms": 18, "spacing_from_the_partners_first_layer_A": 2.33}], "pairs_across_the_interface": {"Mo-Ta": {"shortest_A": 2.72, "within_3.89_A": {"pairs_per_nm2": 18.8, "mean_A": 3.07}}, "Si-Ta": {"shortest_A": 2.63, "within_3.37_A": {"pairs_per_nm2": 26.4, "mean_A": 2.77}}}, "work_of_separation_J_m2": 4.39, "work_of_parting_one_layer_within_the_wire_J_m2": 3.89, "found_by": "learned potentials' searches over translations and the number of the wire's formula units, with the lowest forms relaxed in r²SCAN. The orientation and termination were chosen, and the interface was kept sharp."}, "in_the_perfect_crystal": [{"form": "in place of Si", "r²SCAN": {"site_without_the_guest": {"neighbours": "9 Si at a mean 2.88 Å and 5 Mo at a mean 2.60 Å", "Voronoi_volume_A3": 13.4}, "guest_to_neighbours_A": {"Si": [2.38, 2.61, 2.61, 2.61, 2.62], "Mo": [2.51, 2.51, 2.51, 2.51, 2.77]}, "guest_Voronoi_volume_A3": 12.7, "largest_move_of_the_host_A": 0.09, "guest_Bader_charge_e": -0.56}}], "at_the_interface": [{"form": "in place of Si, 0.3 Å from the plane", "such_places_per_nm2": 3.77, "r²SCAN": {"site_without_the_guest": {"neighbours": "4 Si at a mean 2.61 Å, 4 Mo at a mean 2.61 Å and 2 Ta at a mean 2.69 Å", "Voronoi_volume_A3": 13.7}, "guest_off_that_site_A": 1.27, "guest_to_neighbours_A": {"Si": [1.96], "Ta": [2.24, 2.39, 2.42], "Mo": [2.45, 2.46]}, "guest_Voronoi_volume_A3": 13.1, "largest_move_of_the_host_A": 0.2, "guest_Bader_charge_e": -1.49, "segregation_energy_eV": -0.23}}, {"form": "in place of Si, 0.2 Å from the plane", "such_places_per_nm2": 3.77, "r²SCAN": {"site_without_the_guest": {"neighbours": "4 Si at a mean 2.63 Å, 4 Mo at a mean 2.63 Å and 3 Ta at a mean 2.85 Å", "Voronoi_volume_A3": 14.0}, "guest_off_that_site_A": 1.22, "guest_to_neighbours_A": {"Si": [1.99], "Mo": [2.28, 2.74], "Ta": [2.29, 2.3, 2.43, 2.69]}, "guest_Voronoi_volume_A3": 12.9, "largest_move_of_the_host_A": 0.17, "guest_Bader_charge_e": -1.44, "segregation_energy_eV": -0.22}}, {"form": "in place of Si, 1.1 Å from the plane (the roomiest site)", "such_places_per_nm2": 3.77, "r²SCAN": {"site_without_the_guest": {"neighbours": "4 Si at a mean 2.62 Å, 4 Mo at a mean 2.61 Å and 2 Ta at a mean 2.73 Å", "Voronoi_volume_A3": 14.0}, "guest_to_neighbours_A": {"Si": [2.32, 2.46, 2.51, 2.8], "Mo": [2.47, 2.57, 2.58, 2.59], "Ta": [2.63, 2.81]}, "guest_Voronoi_volume_A3": 12.8, "largest_move_of_the_host_A": 0.15, "guest_Bader_charge_e": -0.74, "segregation_energy_eV": -0.1}}, {"form": "in place of Si, 3.4 Å from the plane (the tightest site)", "such_places_per_nm2": 3.77, "r²SCAN": {"site_without_the_guest": {"neighbours": "5 Mo at a mean 2.60 Å and 8 Si at a mean 2.83 Å", "Voronoi_volume_A3": 13.3}, "guest_to_neighbours_A": {"Mo": [2.42, 2.52, 2.53, 2.53, 2.74], "Si": [2.43, 2.55, 2.59, 2.59, 2.59]}, "guest_Voronoi_volume_A3": 12.5, "largest_move_of_the_host_A": 0.14, "guest_Bader_charge_e": -0.56, "segregation_energy_eV": 0.09}}, {"form": "in place of Si, 3.4 Å from the plane", "such_places_per_nm2": 3.77, "r²SCAN": {"site_without_the_guest": {"neighbours": "5 Mo at a mean 2.60 Å and 8 Si at a mean 2.82 Å", "Voronoi_volume_A3": 13.3}, "guest_to_neighbours_A": {"Si": [2.44, 2.55, 2.55, 2.59, 2.62], "Mo": [2.44, 2.48, 2.51, 2.58, 2.74]}, "guest_Voronoi_volume_A3": 12.5, "largest_move_of_the_host_A": 0.11, "guest_Bader_charge_e": -0.56, "segregation_energy_eV": 0.1}}, {"form": "in place of Si, 3.4 Å from the plane", "such_places_per_nm2": 3.77, "r²SCAN": {"site_without_the_guest": {"neighbours": "5 Mo at a mean 2.60 Å and 9 Si at a mean 2.89 Å", "Voronoi_volume_A3": 13.4}, "guest_to_neighbours_A": {"Si": [2.44, 2.56, 2.58, 2.61, 2.65], "Mo": [2.47, 2.49, 2.54, 2.58, 2.72]}, "guest_Voronoi_volume_A3": 12.7, "largest_move_of_the_host_A": 0.1, "guest_Bader_charge_e": -0.55, "segregation_energy_eV": 0.16}}], "lowest_form": {"segregation_energy_eV": {"r²SCAN": -0.23, "PBEsol": -0.01, "RPBE": -0.17}, "agreement": "In r²SCAN and RPBE the interface binds the guest. In PBEsol the value is within 0.05 eV of zero. They span 0.22 eV, or 96% of the largest."}, "cohesion": {"method": "The cell is parted between its two materials by 13 Å of vacuum, with a dipole correction, and relaxed. The change in the work of separation is the guest's energy on the faces less that in its lowest form at the interface (Rice and Wang's measure), so a positive one strengthens it and a negative one embrittles it. This is ideal brittle parting, with no plasticity, and it matters only as far as the guest gathers there. r²SCAN relaxed 3 of the potential's forms on the faces. The two materials stay joined at the cell's second interface.", "lab_check": "This sort missed its lab check, of the sign of a guest's effect on adhesion. With the guest in the lowest form that counted on either face, r²SCAN (in some cases r²SCAN+rVV10) had the right sign in 12 of 13 cases where it lowers a measured adhesion, and in 6 of 11 where it raises one (3 of 11 before we found values on oxides' faces unsound, and stopped counting them). With the guest kept on the wire's face those were 9 of 13 and 9 of 11. Most of the measurements are loose, and a bare face can be far more reactive than a real one.", "with_the_guest_on_the_face_of_the_wire": {"form": "1.0 Å beneath the outermost plane of the face of MoSi2, with one Si site left empty 1.6 Å away", "r²SCAN": {"site_without_the_guest": {"neighbours": "5 Si at a mean 2.72 Å and 4 Mo at a mean 2.61 Å"}, "guest_off_that_site_A": 1.58, "guest_to_neighbours_A": {"Si": [2.0, 2.02, 2.04], "Mo": [2.29, 2.35, 2.53, 2.64]}, "guest_Voronoi_volume_A3": 12.8, "largest_move_of_the_host_A": 0.39, "guest_Bader_charge_e": -1.69, "change_in_work_function_eV": 0.13, "segregation_energy_eV": -0.4}, "change_in_work_of_separation_eV_per_guest": {"r²SCAN": -0.16, "PBEsol": -0.07, "RPBE": -0.12}, "at_this_coverage": {"r²SCAN": {"J_m2": -0.02, "percent_of_the_clean_work": -0.5}}, "agreement": "The methods agree on the sign. In r²SCAN, PBEsol and RPBE it lowers the work of this parting, which isn't the easiest. They span 0.09 eV, or 56% of the largest."}, "with_the_guest_on_the_face_of_the_other_material": {"form": "0.8 Å beyond the outermost plane of the face of Ta, with one Si site left empty on the other face", "r²SCAN": {"site_without_the_guest": {"neighbours": "5 Si at a mean 2.72 Å and 4 Mo at a mean 2.61 Å"}, "guest_to_neighbours_A": {"Ta": [2.14, 2.14, 2.31, 2.31]}, "largest_move_of_the_host_A": 0.34, "guest_Bader_charge_e": -1.35, "change_in_work_function_eV": 0.09, "segregation_energy_eV": -0.73}, "change_in_work_of_separation_eV_per_guest": {"r²SCAN": -0.5, "PBEsol": -0.17, "RPBE": -0.46}, "at_this_coverage": {"r²SCAN": {"J_m2": -0.08, "percent_of_the_clean_work": -1.7}}, "agreement": "The methods agree on the sign. In r²SCAN, PBEsol and RPBE it lowers the work of separation of the interface. They span 0.33 eV, or 66% of the largest."}, "notes_on_the_results": {"doubts": ["The clean MoSi2 parts more easily within itself, so this isn't where the joint would break, and its own atoms may also gain by staying on the other face."]}}, "structure": {"about": "The lowest form at the interface, relaxed in r²SCAN, in Å, from the guest outwards. The interface is normal to z.", "cell": [[-4.539, 7.837, 0.0], [-9.013, -7.837, 0.0], [0.0, 0.0, 23.066]], "atoms": "B 0.00 0.00 0.00; Si -0.01 -1.66 -1.04; Ta 1.50 0.68 1.52; Ta -1.10 1.60 1.38; Ta -1.45 -1.27 1.47; Mo -2.24 -0.24 -0.94; Mo 2.23 -0.41 -0.93; Ta 1.12 -2.22 1.38; Si 2.19 2.10 -0.82; Si -1.10 0.36 -3.11; Si -2.23 2.34 -0.90; Si 1.13 -0.92 -3.16; Si -2.32 -2.78 -0.79; Mo 0.03 3.60 -0.95; Mo 1.16 1.66 -3.21; Ta 0.02 -0.31 3.88; Si 2.29 -3.03 -0.88; Mo -1.14 -2.27 -3.16; Ta 1.81 3.44 1.42; Ta -4.04 -0.14 1.44; Mo -0.01 -4.19 -0.96; Ta 4.08 -0.49 1.43; Si -1.11 2.93 -3.12; Ta 0.31 2.50 3.82; Si 3.38 0.33 -3.13; Ta -2.55 0.80 3.81; Ta -1.78 -4.06 1.44; Si 4.48 0.96 -0.87; Si -3.38 -0.94 -3.13; Si -4.55 1.13 -0.81; Ta -3.68 2.69 1.41; Ta 2.58 -1.42 3.81; Ta -0.85 4.53 1.43; Si -4.52 -1.57 -0.86; Si 1.15 -3.59 -3.16; Ta -0.28 -3.11 3.81; Mo -3.41 1.67 -3.14; Si 4.56 -1.76 -0.82; Ta 2.92 1.39 3.88; Ta 4.37 2.24 1.51; Mo 3.40 -2.28 -3.15; Ta -2.88 -2.01 3.87; Si 1.12 4.25 -3.15; Ta -4.34 -2.87 1.52; Si 2.26 4.87 -0.88; Si 3.38 2.93 -3.11; Si 0.01 1.00 -5.41; Si 0.00 -1.62 -5.40; Ta -2.26 3.60 3.82; Si -3.39 -3.56 -3.12; Mo 4.49 3.60 -0.91; Mo -2.25 -0.31 -5.40; Mo 2.27 -0.32 -5.42; Si -1.13 -4.87 -3.15; Si -2.27 -5.51 -0.86; Si 2.25 2.30 -5.38; Si -2.27 2.30 -5.39; Ta 1.45 0.54 6.20; Ta -1.42 -1.16 6.19; Si -5.66 0.36 -3.12; Ta -1.12 1.65 6.16; Mo -0.01 3.62 -5.41; Ta 3.21 4.17 3.85; Si -2.25 -2.92 -5.41; Si 2.28 -2.92 -5.40; Ta 0.63 5.30 3.85; Mo 5.64 1.64 -3.11; Ta 1.15 -2.27 6.16; Ta 2.07 6.16 1.50; Ta 5.49 0.25 3.85; Ta -5.46 -0.87 3.85; Mo 0.01 -4.23 -5.41; Ta -3.18 -4.79 3.85; Ta -0.60 -5.92 3.85; Si -4.51 1.00 -5.40; Si 4.53 1.00 -5.40; Ta 1.76 3.34 6.14; Si -4.52 -1.62 -5.39; Si 4.52 -1.62 -5.40; Mo 3.38 5.58 -3.11; Ta -2.03 -6.79 1.52; Ta -4.01 -0.04 6.14; Ta 4.03 -0.58 6.15; Ta -1.74 -3.97 6.14; Si 1.12 6.86 -3.12; Si 2.26 4.92 -5.40; Ta -0.83 4.45 6.17; Si -1.14 0.34 -7.66; Si 1.15 -0.96 -7.66; Ta 4.35 2.21 6.15; Mo 2.23 7.53 -0.90; Mo 4.51 3.61 -5.40; Mo 1.13 1.65 -7.66; Ta -4.33 -2.83 6.15; Ta 0.85 -5.08 6.17; Si -2.26 -5.54 -5.40; Mo -1.12 -2.27 -7.66; Si -1.12 2.96 -7.66; Si 3.39 0.34 -7.67; Si -3.37 -0.96 -7.66; Si 1.13 -3.58 -7.66; Mo -3.39 1.65 -7.66; Ta 0.01 -0.31 8.59; Mo 3.40 -2.27 -7.67; Si 1.12 4.25 -7.66; Si 3.40 2.96 -7.67; Ta 2.08 6.13 6.15; Ta 0.31 2.57 8.57; Ta -2.55 0.72 8.57; Ta 2.58 -1.35 8.57; Si -3.39 -3.58 -7.67; Ta -0.28 -3.20 8.57; Si -1.11 -4.88 -7.67; Ta 2.93 1.47 8.56; Ta -2.91 -2.09 8.56; Ta -2.05 -6.75 6.15; Mo 2.24 7.53 -5.40; Si -5.66 0.33 -7.67; Si 5.67 -0.96 -7.67; Ta -2.26 3.61 8.59; Mo 5.65 1.65 -7.67; Si 0.00 1.00 -9.91; Ta 3.21 4.20 8.48; Si 0.01 -1.62 -9.91; Mo 3.38 5.57 -7.67; Ta 5.48 0.28 8.48; Ta -5.46 -0.90 8.48; Ta 0.66 5.39 8.56; Mo -2.26 -0.30 -9.92; Mo 2.28 -0.33 -9.92; Ta -3.19 -4.82 8.48; Si -2.26 2.30 -9.91; Si 2.27 2.28 -9.93; Ta -0.64 -6.01 8.56; Mo 0.01 3.59 -9.92; Si 2.27 -2.92 -9.91; Si -2.25 -2.91 -9.93; Mo 0.01 -4.21 -9.92; Si -1.15 0.41 10.88; Si -4.52 1.01 -9.92; Si 4.53 0.98 -9.95; Si 1.17 -1.04 10.88; Si 4.54 -1.64 -9.92; Si -4.52 -1.60 -9.95; Mo 1.16 1.59 10.96; Mo -1.14 -2.21 10.96; Si -1.10 2.88 10.88; Si 2.26 4.89 -9.95; Si 3.45 0.19 10.80; Si -3.43 -0.82 10.80; Si 1.12 -3.51 10.88; Mo 4.52 3.61 -9.95; Si -2.25 -5.52 -9.95; Mo -3.41 1.71 10.96; Si 1.18 4.11 10.80; Mo 3.43 -2.33 10.96; Si 3.41 2.91 10.86; Si -1.16 -4.74 10.80; Si -3.38 -3.54 10.86; Si -5.65 0.38 10.86; Mo 5.65 1.65 10.90; Mo 2.25 7.52 -9.95; Mo 3.38 5.56 10.90; Si 1.14 6.83 10.86"}, "run_times": ["relaxations with the learned potential PET-MAD, which propose the guest's sites, 3 runs (81 to 164 atoms): 52 to 264 s each on 16 vCPUs (AMD EPYC, Intel Xeon).", "r²SCAN relaxation, 20 runs (81 to 164 atoms): 65 to 3,246 s each on 8 vCPUs (AMD EPYC, Intel Xeon).", "r²SCAN single point, with a search for lower electronic states, in the DFT code, 4 runs (81 atoms): 231 to 309 s each on 8 vCPUs (AMD EPYC).", "PBEsol stresses of the perfect crystal, for its lattice, in the DFT code (3 atoms): 20 s on 16 vCPUs (AMD EPYC).", "PBEsol single point, with a search for lower electronic states, in the DFT code, 4 runs (81 atoms): 78 to 132 s each on 8 vCPUs (AMD EPYC).", "RPBE stresses of the perfect crystal, for its lattice, in the DFT code (3 atoms): 19 s on 16 vCPUs (AMD EPYC).", "RPBE single point, with a search for lower electronic states, in the DFT code, 4 runs (81 atoms): 85 to 111 s each on 8 vCPUs (AMD EPYC).", "r²SCAN single point, with a search for lower electronic states, in the DFT code, 2 runs (164 atoms): 55 to 122 s each on one H200.", "r²SCAN single point, with a search for lower electronic states, in the DFT code, 6 runs (164 atoms): 1,736 to 5,247 s each on 16 vCPUs (Intel Xeon).", "PBEsol single point, with a search for lower electronic states, in the DFT code, 5 runs (164 to 432 atoms): 21 to 35 s each on one H100.", "PBEsol single point, with a search for lower electronic states, in the DFT code, 2 runs (164 atoms): 21 to 28 s each on one H200.", "RPBE single point, with a search for lower electronic states, in the DFT code, 5 runs (164 to 432 atoms): 19 to 37 s each on one H100.", "RPBE single point, with a search for lower electronic states, in the DFT code, 2 runs (164 atoms): 22 to 31 s each on one H200.", "r²SCAN single point, with a search for lower electronic states, in the DFT code, 4 runs (164 to 432 atoms): 49 to 107 s each on one H100.", "rev-vdW-DF2 stresses of the perfect crystal, for its lattice, in the DFT code (3 atoms): 36 s on 16 vCPUs (Intel Xeon).", "rev-vdW-DF2 single point, with a search for lower electronic states, in the DFT code, 2 runs (81 atoms): 101 to 112 s each on 8 vCPUs (AMD EPYC).", "r²SCAN relaxation (432 atoms): 19 s on one H100.", "rev-vdW-DF2 single point, with a search for lower electronic states, in the DFT code, 2 runs (432 atoms): 21 to 34 s each on one H100."]}